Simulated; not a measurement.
{"formula": "MgCo2Cl6", "space_group": "C2/m", "property": "Bader charges", "method": {"name": "r²SCAN+U+rVV10 (U = 2.3 eV on Co), with Bader's analysis of the density", "program": "our DFT code", "known_error": "In our tests on over 100 crystals, our DFT code's and VASP's mean charges of an element differed by 0.01 e in the median, and by about 0.3 e at most, in perchlorates, where our DFT code's match a calculation with all the electrons."}, "notes": ["Sites are numbered by element in the order of the structure's list, and are given only where an element's atoms differ by 0.05 e or more.", "A Bader charge is not an oxidation state: in a salt it's usually smaller, and in an alloy it also counts how the atoms share the space.", "Our own script averages the atoms' charges, and gives any maximum of the density on a bond between two like atoms of a non-metal or metalloid to those atoms.", "The remaining notes are on the crystal's structure and ground state.", "In our tests on five chlorides and bromides, the gap in r²SCAN with a U was up to 1.5 eV too narrow.", "r²SCAN+U+rVV10 can choose the wrong magnetic order, or give one to a crystal that really has none."], "structure": {"cell": {"a": 11.869, "b": 3.711, "c": 9.749, "beta": 96.28}, "sites": [["Mg", "2a", 0, 0, 0], ["Co", "4i", 0.2897, 0, 0.2753], ["Cl", "4i", 0.0995, 0, 0.2317], ["Cl", "4i", 0.1503, 0, 0.602], ["Cl", "4i", 0.3713, 0, 0.0681]], "relaxed_in": "r²SCAN+U+rVV10 (U = 2.3 eV on Co)", "starting_structure": "a calculated one from the Alexandria database"}, "values": {"mean_charges_e": {"Mg": 1.74, "Co": 1.24, "Cl": -0.7}, "charges_of_unlike_sites_e": {"Cl1": -0.72, "Cl2": -0.61, "Cl3": -0.79}, "mean_basin_volumes_Å3": {"Mg": 5.5, "Co": 12.7, "Cl": 29.6}}, "ground_state": {"method": "r²SCAN+U+rVV10", "program": "our DFT code", "energy_above_hull_meV_per_atom": 77, "magnetic_order": "antiferromagnetic"}, "notes_on_the_results": {"notes": ["The basins leave out 2% of the cell, where the density is under 0.001 electrons per bohr³."]}, "run_times": {"this_property": ["Our DFT code, r²SCAN+U+rVV10 single point with Bader charges (18 atoms, 96 k-points, spin-polarised): 58 s on 16 vCPUs (Intel Xeon)."]}}